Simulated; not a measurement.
{"material": "A free film of wurtzite (P6₃mc) ZnO with (11-20) faces, 6 layers of cations thick, at its crystal's own lattice, bare", "series": ["A free film of wurtzite (P6₃mc) ZnO with (11-20) faces, at its crystal's own lattice, bare. What changes is the thickness."], "method": "Plane-wave PAW DFT in VASP 6.6.1, with static nuclei and a 600 eV cutoff, on a neutral periodic film of Zn12O12 with 14 Å of vacuum and a dipole correction. It was cut from the crystal's r²SCAN+rVV10 structure (indexed on a cell of 3.231, 3.231 and 5.200 Å at 90.0°, 90.0° and 120.0°), with a face of 5.200 × 5.596 Å at 90.0°. Energies are on a 2×3 k-mesh that is shifted off Γ. Levels are on a 4×4 one with Γ, which can miss a band's edge, and so are HSE06's energies, as differences from r²SCAN+rVV10's. One-shot HSE06 is HSE06's energy and levels on r²SCAN+rVV10's orbitals, without self-consistency. There is no vibrational energy, substrate or electrode. The learned potential PET-MAD, with an electrostatic term of ours, relaxed 183 arrangements of a face on 1 cut between the layers of cations, with the inside held, and then 10 whole films. With its steps, r²SCAN+rVV10 relaxed 1 structure. No larger cell was searched, and no other phase unless the film fell into it. Every atom was free, with no symmetry. The other functionals' values are single points on that structure and on its crystal's. By our own marks, a film keeps its phase if at most a twentieth of its middle layers' bonds break, as few are new, and as vectors they lie within 0.28 Å of the crystal's on average. A bond that moves by over 1.2 Å counts as broken.", "known_errors": ["r²SCAN+rVV10's bare surface energies, as means over Wulff shapes, against 17 measured on oxides, nearly all by calorimetry on powders: 28% off on average (our mark is 25%), and 7 are too large in size; the changes between them are 79% off (mark 50%), and 37 of 49 go the right way. This missed our marks. The measurements disagree too: monoclinic ZrO2 has 3.45 J/m² by its heat of solution (Radha et al., 2009), and 1.93 by that of adsorbing water (Drazin and Castro, 2015).", "r²SCAN+rVV10's shifts of the outer atoms, against 18 from diffraction on TiO2, Al2O3, MgO and ZnO: 64% off on average (our mark is 40%), and 12 are too large in size; 16 of 18 have the right sign. This missed our marks.", "The crystals' ionisation energies in HSE06, one-shot or self-consistent, against 9 from photoemission on oxides and GaN: 7% off on average (our mark is 10%), and 3 are too large in size; the changes between them are 71% off (mark 50%), and 24 of 27 go the right way. This missed our marks.", "A search with twice the effort, from another seed, found a lower form, by over 0.02 J/m², in 0 of 40 bare films that keep their phase. The largest gain was 0.00 J/m², or 0% of their mean surface energy.", "The records give the forms so found, but a film with no such start may have missed as much.", "In PBEsol, Quantum ESPRESSO's energies for each area differ from VASP's by 1.1% on average, in 82 of our bare films.", "On average over the 27 of our bare ZnO films that had both, one-shot HSE06 differs from self-consistent HSE06 by 0.4% in the energy for each area, +0.32 eV (+5.0%) in the ionisation energy and +0.09 eV (+3.4%) in the gap."], "thickness_at_the_crystal's_density_nm": 0.97, "r²SCAN+rVV10_phase": "Of the 32 bonds that its middle has as cut, it has broken 0, and it has made 0 new. As vectors they lie 0.08 Å from the crystal's. The coordination there is 4.0. So it keeps its phase.", "energies": {"about": "The film's energy over that of its crystal, for the area of its two faces, so it's their mean.", "surface_energy_J_per_m2": {"r²SCAN+rVV10": 1.348, "r²SCAN": 1.167, "PBEsol": 1.047, "LDA": 1.218, "one-shot HSE06": 1.042, "spread_as_percent_of_the_main_value": 23}, "the_compound's_usual_phase": "wurtzite (P6₃mc)", "the_film's_energy_over_that_phase's_crystal_meV_per_cation": {"r²SCAN+rVV10": 408.0, "r²SCAN": 353.1, "PBEsol": 316.9, "LDA": 368.6, "one-shot HSE06": 315.3}}, "r²SCAN+rVV10_stress": {"about": "The film's stress beyond its crystal's, as the mean of its two faces. It's positive where a face would shrink, and x is along the cell's first axis.", "surface_stress_N_per_m": {"xx": -0.83, "yy": -0.31, "xy": 0.0}}, "r²SCAN+rVV10_polarisation": {"cations'_mean_shift_against_the_anions_along_x_y_and_the_normal_A": {"in_the_crystal": [0.624, 0.0, 0.0], "in_the_film's_middle": [0.623, 0.0, 0.0]}, "about_that_shift": "The film's is the crystal's, plus the mean change in each middle cation's offset from the centre of the 5 anions that are its nearest in the unstrained crystal.", "that_shift_in_the_middle_along_the_crystal's_as_percent_of_it": 100}, "levels_eV": {"the_top's_vacuum_over_the_bottom's": {"r²SCAN+rVV10": -0.01, "r²SCAN": -0.01, "PBEsol": -0.01, "LDA": -0.01}, "about_the_edges": "Against the vacuum beside each face. The film's own edges are its last filled and first empty levels, wherever in the film they lie. The crystal's edges are those of the bulk, placed by the mean potential at the middle layers' cations, so they leave out surface states and confinement.", "the_film's_own_edges": {"r²SCAN+rVV10": {"top": {"ionisation_energy": 6.27, "electron_affinity": 4.63}, "bottom": {"ionisation_energy": 6.28, "electron_affinity": 4.63}, "gap": 1.65}, "one-shot HSE06": {"top": {"ionisation_energy": 7.32, "electron_affinity": 4.35}, "bottom": {"ionisation_energy": 7.32, "electron_affinity": 4.36}, "gap": 2.96}}, "the_crystal's_edges": {"r²SCAN+rVV10": {"top": {"ionisation_energy": 6.3, "electron_affinity": 5.11}, "bottom": {"ionisation_energy": 6.31, "electron_affinity": 5.12}, "gap": 1.19}, "one-shot HSE06": {"top": {"ionisation_energy": 7.36, "electron_affinity": 4.78}, "bottom": {"ionisation_energy": 7.37, "electron_affinity": 4.79}, "gap": 2.58}}}, "r²SCAN+rVV10_structure": {"about": "Coordinations are Hoppe's effective ones, with their weighted bond lengths. An anion's charge is Bader's, with its hydrogens'. A face's anions are those down to 1.2 Å under its outer layer of cations.", "space_group_within_0.05_A": "Pca2_1", "its_cut_leaves_two_like_faces": true, "the_crystal": {"coordination": 4.0, "bond_A": 1.969, "bader_charge_e": 1.27, "anions": ["2 O on 4 cations at 1.97 Å, -1.27 e"]}, "layers_of_cations_from_the_top": {"coordination": [3.0, 4.0, 4.0, 4.0, 4.0, 3.0], "bond_A": [1.889, 1.966, 1.973, 1.973, 1.966, 1.89], "bader_charge_e": [1.22, 1.26, 1.26, 1.26, 1.26, 1.22]}, "spacings_between_them_A": [1.327, 1.703, 1.557, 1.702, 1.327], "their_changes_from_the_crystal's_percent": [-17.9, 5.4, -3.6, 5.4, -17.9], "each_face's_anions_and_any_foreign_ones_inside": {"top": ["2 O on 3 cations at 1.89 Å, -1.21 e"], "bottom": ["2 O on 3 cations at 1.89 Å, -1.21 e"]}, "cell_A": [[5.2, 0.0, 0.0], [0.0, 5.596, 0.0], [0.0, 0.0, 22.1]], "fractional_positions": {"O": "0.3732 0.8260 0.6836; 0.8732 0.1749 0.6836; 0.8744 0.6720 0.6096; 0.3745 0.3289 0.6096; 0.3757 0.8299 0.5376; 0.8757 0.1710 0.5375; 0.3757 0.3302 0.4625; 0.8758 0.6712 0.4625; 0.3747 0.8295 0.3905; 0.8748 0.1726 0.3904; 0.3738 0.3268 0.3164; 0.8738 0.6758 0.3164", "Zn": "0.0220 0.8730 0.6723; 0.5219 0.1279 0.6723; 0.4953 0.6599 0.6123; 0.9953 0.3410 0.6123; 0.9954 0.8368 0.5353; 0.4954 0.1641 0.5352; 0.9954 0.3370 0.4648; 0.4954 0.6643 0.4648; 0.9955 0.8416 0.3878; 0.4956 0.1605 0.3877; 0.5226 0.6288 0.3277; 0.0226 0.3739 0.3277"}}, "run_times": ["a crystal's r²SCAN+rVV10 relaxation in VASP, with steps from PET-MAD (4 atoms): 283 s on 8 vCPUs (AMD EPYC).", "a search of the faces with the learned potential PET-MAD, 2 runs (24 atoms): 98 to 100 s each on 16 vCPUs (AMD EPYC).", "a film's r²SCAN+rVV10 relaxation in VASP, with steps from PET-MAD (24 atoms): 300 s on 16 vCPUs (Intel Xeon).", "a film's single points in VASP, in r²SCAN+rVV10, r²SCAN, PBEsol and the LDA, with Bader's charges by critic2 (24 atoms): 516 s on 16 vCPUs (Intel Xeon).", "a film's one-shot HSE06 single point in VASP, after one in r²SCAN+rVV10 (24 atoms): 697 s on 16 vCPUs (AMD EPYC).", "a crystal's single points in VASP, in r²SCAN+rVV10, r²SCAN, PBEsol and the LDA, with Bader's charges by critic2, 2 runs (4 atoms): 226 to 258 s each on 8 vCPUs (AMD EPYC, Intel Xeon).", "a crystal's one-shot HSE06 single point in VASP, after one in r²SCAN+rVV10, 2 runs (4 atoms): 329 to 370 s each on 8 vCPUs (AMD EPYC, Intel Xeon)."]}